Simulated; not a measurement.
{"film": "amorphous Ga₂O₃", "defect": "one H in an oxygen vacancy", "method": "Plane-wave PAW DFT in VASP 6.6.1, with the potentials In_d, Ga_d_GW, Zn, O and H, at 450 eV, in a periodic amorphous cell of about 72 metal atoms, made self-consistent at the one k-point (¼, ¼, ¼). Each run begins with a rough one in PBEsol, which in a charged cell gives a BRMIX warning, as it starts from neutral atoms. Every run is a single point at a structure that r²SCAN relaxed in our DFT code, in a cell that a learned potential had quenched. A defect's structure is a minimum from a search about one site. It needn't be the lowest there, nor its charge the stable one. The cell has one defect for about 100 O, and a uniform background cancels any charge. Its O are matched to the perfect film's by the least movement, which also names any vacant site, and a distance from the defect is from the nearest of that site and its H. r²SCAN and LAK are meta-GGAs, and HSE06 is a screened hybrid. A shift is a core electron's binding energy, as XPS sees it, less its element's mean in the perfect cell. An initial-state shift has no hole, and is that of the depth of r²SCAN's 1s level, for the metals too. A shift with the hole comes from the cost in total energy of taking an electron from one atom's O 1s, In 3d, Ga 2p or Zn 2p shell and out of the cell, while the valence electrons relax, without spin, and the atoms and the other core electrons are held. That cost less the 1s level's depth is set against its mean over eight O, or two atoms of that metal, drawn at random from the perfect cell, and the difference is added to the initial-state shift. A defect's cell is aligned with the perfect one on the levels of the half of the atoms that lie furthest from the defect. The atoms described are any hydroxyl's O, the nearest metal to any H on metal and, where electrons are trapped, the nearby metal or pair of metals whose spheres gain most s electrons in r²SCAN. Beside an H, those must also match the metals that hold the electrons in our DFT code. If that leaves no O or no metal, the most changed one is added, which is that within 4 Å whose 1s level the defect moves most, up or down. In, Ga and Zn count as bonded to O within 2.65, 2.35 and 2.5 Å, and to H within 2.45, 2.2 and 2.25, and H to O within 1.3.", "film's_making": "The film is modelled by 8 cubic, periodic and stoichiometric cells of 180 atoms, with no surface and no hydrogen of their own. A learned potential cooled each from a melt, at 10 K/ps from 1,900 to 700 K, at no pressure. r²SCAN relaxed the cells to zero pressure, though a cube keeps a shear stress of about 1 GPa, and aged them: it put a vacancy (neutral, and +2) or a proton at each O, or a hydride beside each metal atom, relaxed, undid that and relaxed again, and kept any form that was over 0.04 eV lower with no O–O or metal–metal bond. A wider search can still find lower ones. A sputtered or ALD film isn't made so, and its structure may differ.", "known_errors": "An initial-state shift can have the wrong sign beside a defect: in our first 450 or so defects, r²SCAN's hole added 0.4 to 1.0 eV at a hydroxyl, and took 0.3 to 1.0 eV from a metal with trapped electrons, 0.2 ± 0.1 from a hydride's metal and 0.1 ± 0.2 from an O beside a vacancy. Beside a charged defect that was alone, with no free carriers, the shifts would be roughly 0.2 eV higher for each positive charge and lower for each negative one, which can be 100% of them, and that isn't added. The few drawn atoms leave the zero of the shifts with a hole unsure by about 0.04 eV, or 8% of a shift of 0.5 eV. In five defects' cells, a cutoff of 600 eV or four k-points moved r²SCAN's shifts by at most 0.01 eV, or 2% of their mean size. Between gases, such shifts were within about 5% of those of PySCF with all electrons, though each metal had only two or three gases. No larger cell was tried, and no second code has repeated a film.", "lab_check": "Against hydroxyls' measured O 1s shifts in eight crystalline hydroxides and oxyhydroxides, r²SCAN's were 14% (0.16 eV) off on average, mostly too small, which passes our bar of 25%. LAK's and HSE06's were 12% off. In amorphous InGaZnO₄, ZnGa₂O₄ and ZnAl₂O₄, seven separations of O 1s from a metal's line, less the same in that metal's own oxide, were 92% (0.23 eV) off in r²SCAN, which misses that bar, though the sources themselves scatter by 0.1 to 0.3 eV. The shifts of metal–metal bonds in GaSe and InSe had the right sign and were 33% too small, but are too few for a test. No shift at a vacancy or a hydride was checked.", "series": "XPS shifts: single H atoms in oxygen vacancies in amorphous Ga₂O₃", "cell": {"name": "cell 3, site 144", "atoms_with_no_defect": "Ga72 O108", "side_Å": 12.74, "film's_density_g/cm³": 5.26}, "charge": "−1", "hydrogen_is": "H on metal", "metals_about_the_vacant_site_in_the_perfect_film": "Ga3", "atoms_within_4_Å_of_the_defect_or_described_below,_by_their_numbers_in_this_cell,_xyz_in_Å": "the vacant site: 0.09 -0.53 0.83; H 179: 0.00 0.00 0.00; Ga 18: 0.70 -0.30 -1.34; Ga 41: 1.16 -1.65 1.56; Ga 58: -0.72 -0.50 2.55; O 126: -0.92 0.34 -2.25; O 127: 2.07 -1.75 -0.10; Ga 25: -2.45 0.28 -1.25; O 123: 2.41 0.57 -1.31; O 150: 2.40 -0.62 2.59; O 149: 0.73 2.81 -0.84; O 159: -2.90 -0.84 0.09; O 88: 0.86 -1.86 -2.38; O 87: 0.12 0.96 3.61; Ga 67: 2.36 2.09 -0.23; O 155: 2.12 1.80 1.51; O 72: -2.63 1.78 -0.05; O 89: -1.37 -3.32 0.18; Ga 20: -0.92 3.13 0.04; O 103: 0.87 -3.48 2.06; O 113: -0.71 2.67 1.82; O 97: -2.55 -0.12 2.80; O 153: 0.13 -1.45 4.04; Ga 16: 1.60 -0.28 4.27; Ga 10: -3.41 0.87 1.45; Ga 56: 3.73 -0.66 -0.43; Ga 62: -3.10 -2.62 0.46; Ga 60: 1.01 2.67 2.85; Ga 29: 1.89 -3.15 -1.43", "about_this_form": ["Its H is bonded as at charge +1, and metals nearby trap the two further electrons. Except in Ga-rich films with no In, such forms nearly always lie over their site's form at +1 in HSE06, even with the Fermi level at the conduction edge."], "atoms": [{"line": "O 1s of atom 153", "is": "the most changed O within 4 Å", "neighbours_(and_how_many_O_each_metal_has)": "Ga at 1.77 Å (4 O), Ga at 1.89 Å (5 O), Ga at 1.96 Å (3 O)", "from_the_defect_Å": 3.34, "in_the_perfect_film": "Ga at 1.83 Å (4 O), Ga at 1.99 Å (5 O), Ga at 2.09 Å (5 O), Ga at 2.09 Å (5 O)", "moved_from_there_Å": 0.68, "initial-state_shift_in_r²SCAN_eV": -0.81, "of_which_the_change_from_the_perfect_film_eV": -0.79, "shift_with_the_hole_eV": {"r²SCAN": -0.83, "LAK": -0.86, "HSE06": -0.85}}, {"line": "Ga 2p of atom 18", "is": "the nearest metal to an H on metal", "neighbours": "O at 1.88, 1.91, 1.97 and 2.35 Å; H at 1.54 Å; nearest metal Ga at 3.08 Å", "from_the_defect_Å": 1.54, "in_the_perfect_film": "O at 1.88, 1.89, 1.91, 1.95 and 2.17 Å; nearest metal Ga at 3.00 Å", "moved_from_there_Å": 0.42, "initial-state_shift_in_r²SCAN_eV": 0.12, "of_which_the_change_from_the_perfect_film_eV": -0.41, "shift_with_the_hole_eV": {"r²SCAN": -0.06, "LAK": -0.06, "HSE06": -0.08}}, {"line": "Ga 2p of atom 58", "is": "a metal with a share of the trapped electrons", "neighbours": "O at 1.88, 1.96 and 1.99 Å; nearest metal Ga at 2.41 Å", "from_the_defect_Å": 1.9, "in_the_perfect_film": "O at 1.86, 1.86, 1.91, 2.05 and 2.09 Å; nearest metal Ga at 2.94 Å", "moved_from_there_Å": 0.75, "s_electrons_gained_in_r²SCAN": 0.2, "initial-state_shift_in_r²SCAN_eV": -0.11, "of_which_the_change_from_the_perfect_film_eV": -0.46, "shift_with_the_hole_eV": {"r²SCAN": -0.55, "LAK": -0.57, "HSE06": -0.59}}, {"line": "Ga 2p of atom 41", "is": "a metal with a share of the trapped electrons", "neighbours": "O at 1.90, 1.91 and 1.92 Å; nearest metal Ga at 2.41 Å", "from_the_defect_Å": 1.71, "in_the_perfect_film": "O at 1.88, 1.89, 1.93, 1.96 and 2.09 Å; nearest metal Ga at 2.94 Å", "moved_from_there_Å": 0.28, "s_electrons_gained_in_r²SCAN": 0.12, "initial-state_shift_in_r²SCAN_eV": -0.02, "of_which_the_change_from_the_perfect_film_eV": -0.01, "shift_with_the_hole_eV": {"r²SCAN": -0.49, "LAK": -0.53, "HSE06": -0.54}}], "other_atoms_within_4_Å": {"columns": "the atom (and its neighbours), its distance from the defect in Å, its initial-state shift in r²SCAN, and the change in that from the perfect film, in eV", "rows": ["O 126 (Ga3) 2.45 0.32 -0.58", "O 127 (Ga4) 2.51 0.23 0.04", "Ga 25 (4 O) 2.76 0.01 0.07", "O 123 (Ga3) 2.80 0.21 0.03", "O 150 (Ga3) 2.91 -0.51 0.08", "O 149 (Ga3) 3.02 0.60 0.04", "O 159 (Ga3, was Ga2) 3.02 -0.14 0.38", "O 88 (Ga3) 3.14 0.40 -0.20", "O 87 (Ga4) 3.16 -0.02 -0.32", "Ga 67 (4 O) 3.16 -0.06 0.04", "O 155 (Ga3) 3.17 -0.55 -0.02", "O 72 (Ga4) 3.17 0.66 0.00", "O 89 (Ga3) 3.22 0.28 0.07", "Ga 20 (5 O) 3.26 0.17 -0.13", "O 103 (Ga3) 3.29 -0.15 0.07", "O 113 (Ga3) 3.31 -0.24 -0.53", "O 97 (Ga3) 3.31 0.13 -0.12", "Ga 16 (5 O) 3.76 -0.52 -0.32", "Ga 10 (5 O, was 4 O) 3.81 0.25 0.01", "Ga 56 (5 O) 3.81 0.15 0.07", "Ga 62 (4 O) 3.83 0.16 0.26", "Ga 60 (6 O, was 5 O) 3.89 -0.41 -0.29", "Ga 29 (5 O) 3.90 0.00 -0.10"]}, "initial-state_shifts_in_r²SCAN_of_the_cell's_107_O": {"mean_change_from_the_perfect_film_of_the_15_within_4_Å_eV": -0.12, "greatest_eV": {"here": 0.77, "at_the_same_sites_in_the_perfect_film": 0.91}, "number_over_+0.8_eV": {"here": 0, "at_the_same_sites_in_the_perfect_film": 1}}, "rough_addition_to_the_shifts_beside_the_defect_if_it_were_alone,_with_no_background_or_free_carriers,_as_a_point_charge_in_the_film's_calculated_static_permittivity_eV": -0.24, "mean_seconds_for_one_hole_on_16_vCPUs,_with_the_last_two_starting_from_r²SCAN's_orbitals": {"the start in PBEsol": 257, "r²SCAN": 334, "LAK": 361, "HSE06": 2591}, "run_times": ["r²SCAN ground state, with core levels and field gradients, in VASP, 2 runs (180 atoms): 475 to 617 s each on 16 vCPUs (Intel Xeon).", "single points with a core hole in r²SCAN, then LAK, then HSE06, in VASP, 4 runs (180 atoms): 2,959 to 4,037 s each on 16 vCPUs (AMD EPYC, Intel Xeon).", "LAK ground state, with core levels and field gradients, in VASP (180 atoms): 877 s on 16 vCPUs (Intel Xeon).", "HSE06 ground state, with core levels and field gradients, in VASP (180 atoms): 4,297 s on 16 vCPUs (AMD EPYC)."]}